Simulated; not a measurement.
{"formula": "Y3CrO6", "space_group": "R-3", "property": "electric field gradients and quadrupole couplings", "method": {"name": "r²SCAN+U (U = 1 eV on Cr)", "program": "dft", "known_error": "In our tests on 74 crystals, none a known magnet or with a U, 83 quadrupole couplings lay typically 10% from the measured ones, but small ones can be far off, and in four salts with nearly degenerate d orbitals Fe's Mössbauer splittings were mostly 1.6 to 3 times too large."}, "notes": ["The gradients are for atoms at rest. Vzz is the tensor's principal value of largest size. A coupling is the size of eQVzz/h, for the isotope's tabulated quadrupole moment Q (Stone, IAEA, INDC(NDS)-0833, 2021). A site's number counts its element's sites in the structure's order.", "The gradients are those of the magnetic state, whose order, uneven filling of the orbitals or slight distortion can give a site a gradient or an asymmetry that the structure's symmetry forbids. Where it makes a site's atoms differ, the largest is given. An NQR line leaves out the hyperfine field of that order, which would split it.", "The remaining notes are on the crystal's structure and ground state.", "In our tests on oxides, the gap in r²SCAN with a U missed measured ones by 0.5 eV on average, and was about as often too wide as too narrow.", "r²SCAN+U can choose the wrong magnetic order, or give one to a crystal that really has none."], "caution": "The crystal's structure or ground state is in some doubt; see the notes after the results.", "structure": {"cell": {"a": 9.345, "c": 10.662}, "sites": [["Y", "18f", 0.0426, 0.2676, 0.2017], ["Cr", "3a", 0, 0, 0], ["Cr", "3b", 0, 0, 0.5], ["O", "18f", 0.0279, 0.1841, 0.8868], ["O", "18f", 0.0284, 0.2021, 0.4031]], "relaxed_in": "r²SCAN+U (U = 1 eV on Cr)", "starting_structure": "a calculated one from the Alexandria database"}, "values": {"sites": {"Y": {"Vzz_1e21_V_per_m2": -6.15, "asymmetry": 0.35}, "Cr1": {"Vzz_1e21_V_per_m2": -0.3, "asymmetry": 0.0, "isotope": "53Cr", "quadrupole_coupling_size_MHz": 1.07, "highest_NQR_line_MHz": 0.536}, "Cr2": {"Vzz_1e21_V_per_m2": 1.07, "asymmetry": 0.0, "isotope": "53Cr", "quadrupole_coupling_size_MHz": 3.9, "highest_NQR_line_MHz": 1.95}, "O1": {"Vzz_1e21_V_per_m2": 3.07, "asymmetry": 0.15, "Vzz_axis": "towards a neighbouring Cr", "isotope": "17O", "quadrupole_coupling_size_MHz": 1.9, "highest_NQR_line_MHz": 0.567}, "O2": {"Vzz_1e21_V_per_m2": 3.58, "asymmetry": 0.16, "Vzz_axis": "towards a neighbouring Cr", "isotope": "17O", "quadrupole_coupling_size_MHz": 2.22, "highest_NQR_line_MHz": 0.663}}}, "ground_state": {"method": "r²SCAN+U", "program": "dft", "energy_above_hull_meV_per_atom": 30, "magnetic_order": "ferromagnetic", "kind_of_order_is_decided_in_this_method": false}, "notes_on_the_results": {"notes": ["By Löwdin's projections, O1's p orbital along the axis of Vzz holds 1.64 electrons, and the two across it 1.70 each on average; O2's p orbital along the axis of Vzz holds 1.64 electrons, and the two across it 1.71 each on average. These counts move charge from anions to cations, so they compare only between sites with like neighbours, and to about 0.03 electron. In our tests an imbalance of under 0.2 electron followed the gradient poorly.", "The remaining notes are on the crystal's structure and ground state.", "The magnetic order is undecided, since the lowest states are too close to rank with confidence."]}, "run_times": {"this_property": ["r²SCAN+U single point with electric field gradients (20 atoms, 160 k-points, spin-polarised): 26 s on 16 vCPUs (AMD EPYC).", "r²SCAN+U single point (20 atoms, 160 k-points, spin-polarised): 27 s on 16 vCPUs (AMD EPYC).", "Together these used 14 vCPU-minutes."]}}